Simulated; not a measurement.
{"formula": "CH6N2", "space_group": "P2_1/c", "property": "refractive index and optical absorption", "method": {"name": "r²SCAN+rVV10 by independent particles, moved to HSE06's gap, without excitons, local fields, phonons or spin–orbit coupling", "program": "dft", "known_error": "In our tests on three crystals of molecules or rare-gas atoms the refractive index was 6 to 9% too high, partly because their relaxed cells are denser than the measured ones."}, "notes": ["The onsets rest on HSE06's gap, which is too narrow in such crystals, and leave out excitons, which lower a real edge and so take back much of that error, or reverse it. In our two tests, that gap lay 0.3 and 0.4 eV above the measured edge of absorption.", "The remaining notes are on the crystal's structure and ground state.", "In a crystal of molecules, the gap in r²SCAN+rVV10 was typically 35 to 45% narrower than by G₀W₀ in our tests."], "values": {"refractive_index_at_long_wavelengths": 1.57, "electronic_permittivity": 2.45, "refractive_index_at_589_nm": 1.58, "refractive_index_at_589_nm_by_polarisation": {"at 8° from c": 1.57, "along b": 1.58, "nearly perpendicular to the bc plane": 1.59}, "birefringence_at_long_wavelengths": 0.018, "birefringence_at_589_nm": 0.019, "abbe_number": 63, "onset_of_direct_absorption_at_1_per_μm_eV": 6.52, "onset_above_band_gap_eV": 1.12, "onset_of_direct_absorption_at_10_per_μm_eV": 7.3, "direct_absorption_at_589_nm_per_μm": 0, "efficiency_of_an_ideal_solar_cell_0.5_μm_thick_by_direct_absorption_percent": 0.0}, "structure": {"cell": {"a": 9.815, "b": 3.805, "c": 7.447, "beta": 107.51}, "sites": [["C", "4e", 0.1599, 0.0467, 0.4633], ["H", "4e", 0.0952, 0.6044, 0.8429], ["H", "4e", 0.1133, 0.1888, 0.9564], ["H", "4e", 0.1531, 0.5788, 0.0925], ["H", "4e", 0.3134, 0.1342, 0.3333], ["H", "4e", 0.3746, -0.0363, 0.0561], ["H", "4e", 0.4933, 0.2221, 0.63], ["N", "4e", 0.3071, 0.0478, 0.4612], ["N", "4e", 0.3884, 0.2178, 0.1062]], "relaxed_in": "r²SCAN+rVV10", "starting_structure": "a measured one from the Crystallography Open Database"}, "ground_state": {"method": "r²SCAN+rVV10", "program": "dft", "energy_above_hull_meV_per_atom": 218, "magnetic_order": "none"}, "notes_on_the_results": {"notes": ["Every transition is moved up by 1.12 eV, which makes the least direct gap 5.87 eV, as in HSE06. The band gap in HSE06 is 5.40 eV, and without phonons nothing is absorbed between the two.", "The transition across r²SCAN+rVV10's least direct gap, at Γ, is weak: its Kane energy 2|p|²/m is 0.12 eV, as a mean over polarisations. The first transition at that point whose mean Kane energy is 1 eV or more lies 2.46 eV higher.", "Direct absorption that is under 1 per μm, but can still matter in a thick piece, begins at the least direct gap of 5.87 eV.", "Some polarisation reaches 1 per μm at 6.11 eV, and at 6.79 eV all of them do, a spread of 0.68 eV. The first polarisation lies along b and the last at 8° from c, 90° apart.", "Up to 13 eV, the mean ε₂, smoothed by 0.1 eV, has a peak of 1.4 at 8.1 eV.", "The remaining notes are on the crystal's structure and ground state.", "Its volume ends 8% smaller than in the measured structure from which it began. The calculation leaves out thermal and zero-point expansion."]}, "run_times": {"this_property": ["HSE06 single point with band energies (36 atoms, 18 k-points, bands at 5 k-points): 12 s on 16 vCPUs (AMD EPYC).", "r²SCAN+rVV10 single point with independent-particle optics (36 atoms, 60 k-points, 30-point k-mesh for the optics, 115 bands, k·p interpolation between the k-points): 16 s on 16 vCPUs (AMD EPYC).", "r²SCAN+rVV10 single point with independent-particle optics (36 atoms, 60 k-points, 1 k-point for the optics, 54 empty bands): 10 s on 16 vCPUs (AMD EPYC).", "Together these used 10 vCPU-minutes."]}}